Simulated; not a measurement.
{"series": "Capture at the levels of Mg_C–H_i in diamond", "what_changes": "the charge", "about": "These values are gathered from the members' own records, and the series may have further members that aren't given here. A pair of members is compared in the methods that have both. The methods disagree on it if two put it in opposite orders, each by more than any stated margin, and it's otherwise too close to tell if one is within that margin. Signs are counted likewise. A percentage is null where the mean size is within the margin. Agreement between methods doesn't show that they're right.", "quantities": [{"quantity": "the level above the valence band, in eV", "methods_and_checks": ["DFT, in supercells of 120 to 224 sites, with the screened hybrid HSE06, r²SCAN with 1/ε∞ of exact exchange (DD-r²SCAN), the middle-range hybrid HISS and plain r²SCAN. Each has its own band edges and its own curves, along the line between the two charges' minima. A small v is a vacancy. HSE06's levels passed their lab check, missing 55 measured ones, mostly in Si, Ge and GaN, by 0.13 eV on average (10% of the gap), while HISS's and r²SCAN's failed it. HSE06's differences within a host missed by 0.14 eV, nearly their own mean size, its only three in oxides were about 0.4 eV too shallow, and no gate oxide or silicon nitride was checked."], "members": [{"member": "(+1/0)", "HSE06": 1.18, "DD-r²SCAN": 1.3, "r²SCAN": 0.78}, {"member": "(0/-1)", "HSE06": 2.03, "r²SCAN": 1.66}], "agreement": {"margin": 0.03, "all methods": {"on_each_member's_sign": {"agree": 2, "disagree": 0}, "on_each_pair's_order": {"agree": 1, "disagree": 0}}, "r²SCAN against HSE06": {"on_each_member's_sign": {"agree": 2, "disagree": 0}, "on_each_pair's_order": {"agree": 1, "disagree": 0}, "mean_difference": -0.385, "mean_absolute_difference_as_percent_of_the_mean_size": 24.0, "mean_absolute_difference_in_changes_between_members_as_percent_of_their_mean_size": 3.5}}}, {"quantity": "the mean of the two charges' relaxation energies, in eV", "methods_and_checks": ["DFT, in supercells of 120 to 224 sites, with the screened hybrid HSE06, r²SCAN with 1/ε∞ of exact exchange (DD-r²SCAN), the middle-range hybrid HISS and plain r²SCAN. Each has its own band edges and its own curves, along the line between the two charges' minima. A small v is a vacancy. These missed their lab check: 20 in HSE06, mostly in GaN, were too large by 0.17 eV on average (53% of their mean), as an offset and not a factor, though changes within a host were good to 28%."], "members": [{"member": "(+1/0)", "note": "r²SCAN's rests on an extended curve.", "HSE06": 0.18, "DD-r²SCAN": 0.18, "r²SCAN": 0.13}, {"member": "(0/-1)", "HSE06": 0.14, "r²SCAN": 0.09}], "agreement": {"margin": 0.03, "all methods": {"on_each_member's_sign": {"agree": 2, "disagree": 0}, "on_each_pair's_order": {"agree": 1, "disagree": 0}}, "r²SCAN against HSE06": {"on_each_member's_sign": {"agree": 2, "disagree": 0}, "on_each_pair's_order": {"agree": 1, "disagree": 0}, "mean_difference": -0.05, "mean_absolute_difference_as_percent_of_the_mean_size": 31.2, "mean_absolute_difference_in_changes_between_members_as_percent_of_their_mean_size": 0.0}}}]}